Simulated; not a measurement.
{"formula": "YbAgO2", "space_group": "R-3m", "property": "altermagnetism and spin splitting", "method": {"name": "r²SCAN", "program": "dft", "known_error": "Its classing of a given order agreed with a second analysis for all 137 antiferromagnets in our tests, so it is as sure as the calculated order and structure."}, "notes": ["These values belong to the calculated collinear order, which may well not be the real one, and another order would have others.", "The values leave out spin–orbit coupling.", "The remaining notes are on the crystal's structure and ground state.", "r²SCAN binds trivalent Yb too weakly, by about 0.6 eV for each Yb atom beyond its usual error, and divalent YbCl₂ by 0.4, in our tests against measurement. It also puts Yb's filled 4f levels too high, which narrows the gap of a compound of divalent Yb or closes it.", "Beside the open 4f shell of trivalent Ce, Eu or Yb, the gap in r²SCAN usually opens at the 4f levels, and was 4 to 8 times too narrow in our tests on five oxides.", "With spin–orbit coupling a gap in r²SCAN is usually too narrow, so it needn't be nearer the real one than the gap without.", "r²SCAN can choose the wrong magnetic order, or give one to a crystal that really has none."], "caution": "The crystal's structure or ground state is in some doubt; see the notes after the results.", "values": {"is_altermagnet": false, "largest_spin_moment_within_a_sphere_μB": 0.9}, "structure": {"cell": {"a": 3.435, "c": 18.54}, "sites": [["Ag", "3a", 0, 0, 0], ["Yb", "3b", 0, 0, 0.5], ["O", "6c", 0, 0, 0.1111]], "relaxed_in": "r²SCAN", "starting_structure": "a calculated one from the Materials Project"}, "ground_state": {"method": "r²SCAN", "program": "dft", "energy_above_hull_meV_per_atom": 0, "magnetic_order": "antiferromagnetic", "kind_of_order_is_decided_in_this_method": false}, "notes_on_the_results": {"notes": ["In the calculated order, spins are parallel out to 5.95 Å, and opposed in all of the Yb–Yb pairs at 6.49 Å and in none at 6.87 Å. The real crystal's pattern can be another.", "It isn't an altermagnet, since a translation takes one spin's atoms to the other's, which makes the two spins' bands the same at every k-point. None of the orders that were searched is one.", "The remaining notes are on the crystal's structure and ground state.", "The magnetic order is undecided, since the lowest states are too close to rank with confidence.", "The gap depends on the order: in r²SCAN and on the same k-points, another state, with a net moment of 1.0 μB per formula unit, has a gap that is 0.16 eV narrower."]}}